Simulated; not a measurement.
{"formula": "Ba2AgIn3Ge4", "space_group": "P-4m2", "property": "relaxed structure and formation energy", "method": {"name": "r²SCAN", "program": "dft", "known_error": "On alloys and other crystals with few anions or none in our tests, it missed measured formation enthalpies by 0.05 eV per atom and volumes by 1.5% on average. Its competing phases and elements may have used any of our builds. Put on one zero, their energies agreed within 0.13 meV per atom in nine of ten, but about one magnetic run in fifty ended in another state."}, "notes": ["A learned potential took the relaxation's first steps, and DFT finished it. No distortion of lower symmetry was looked for, except any that an order of spins or orbitals brings, so the crystal may be unstable against one.", "The hull is built from a list of measured and predicted phases of these elements, in the same method. Most of those were relaxed by a learned potential and then loosely by DFT, which in a few left the potential's cell as it was.", "In our tests the cohesive energies of 22 transition metals missed by 0.4 eV per atom on average, and a compound carries its elements' errors in proportion.", "The states at the Fermi level are averaged over about 0.1 eV.", "A label such as In1 counts that element's sites, in the structure's order.", "The formation energy is relative to bcc Ba, fcc Ag, tetragonal In and diamond Ge.", "Our list of phases has no other structure of this formula, so none was compared."], "structure": {"cell": {"a": 4.898, "c": 10.808}, "sites": [["Ba", "2g", 0, 0.5, 0.25], ["Ag", "1a", 0, 0, 0], ["In", "1b", 0.5, 0.5, 0], ["In", "2g", 0, 0.5, 0.6243], ["Ge", "1c", 0.5, 0.5, 0.5], ["Ge", "1d", 0, 0, 0.5], ["Ge", "2g", 0, 0.5, 0.873]], "relaxed_in": "r²SCAN", "before_relaxation": {"source": "a calculated one from the Alexandria database", "space_group": "P-4m2", "cell": {"a": 4.928, "c": 10.979}, "sites": [["Ba", "2g", 0, 0.5, 0.2487], ["Ag", "1a", 0, 0, 0], ["In", "1b", 0.5, 0.5, 0], ["In", "2g", 0, 0.5, 0.6262], ["Ge", "1c", 0.5, 0.5, 0.5], ["Ge", "1d", 0, 0, 0.5], ["Ge", "2g", 0, 0.5, 0.8741]]}}, "values": {"formation_energy_eV_per_atom": -0.376, "energy_above_hull_meV_per_atom": 64, "cohesive_energy_eV_per_atom": 3.34, "band_gap_eV": 0.0, "states_at_fermi_level_per_eV_per_atom": 0.34, "unenhanced_sommerfeld_coefficient_mJ_per_K2_per_mol_of_atoms": 0.8, "density_g_per_cm3": 6.52, "volume_Å3_per_atom": 25.92, "magnetic_order": "none", "dimensions_of_bonding": 3, "is_polar": false, "nearest_neighbours_Å": {"In–Ge": 2.69, "Ag–Ge": 2.81, "Ba–Ge": 3.65}, "neighbours": {"Ba": "8 Ge (4 at 3.65 and 4 at 3.71 Å), 2 Ag at 3.65 Å and 6 In (2 at 3.65 and 4 at 3.72 Å) [1 more Ge at 4.07 Å]", "Ag": "4 Ge at 2.81 Å, 4 In at 3.46 Å and 4 Ba at 3.65 Å", "In1": "4 Ge at 2.81 Å, 4 Ag at 3.46 Å and 4 Ba at 3.65 Å", "In2": "5 Ge (1 at 2.69 and 4 at 2.79 Å) and 4 Ba at 3.72 Å", "Ge1 and Ge2": "4 In at 2.79 Å, 4 Ge at 3.46 Å and 4 Ba at 3.65 Å", "Ge3": "3 In (1 at 2.69 and 2 at 2.81 Å), 2 Ag at 2.81 Å and 4 Ba at 3.71 Å [1 more Ba at 4.07 Å]"}, "lowest_mixture_of_other_formulas": [{"formula": "Ba4Ag3Ge20", "space_group": "Pm-3n", "share_of_atoms": 0.338, "formation_energy_eV_per_atom": -0.297, "structure_is_from": "the Materials Project"}, {"formula": "BaAgIn2Ge", "space_group": "I4mm", "share_of_atoms": 0.312, "formation_energy_eV_per_atom": -0.465, "structure_is_by_analogy": true}, {"formula": "BaIn4", "space_group": "I4/mmm", "share_of_atoms": 0.219, "formation_energy_eV_per_atom": -0.513, "structure_is_from": "the Materials Project"}, {"formula": "BaGe2", "space_group": "Pnma", "share_of_atoms": 0.131, "formation_energy_eV_per_atom": -0.631, "structure_is_from": "the Materials Project"}], "energy_above_that_mixture_meV_per_atom": 64}, "notes_on_the_results": {"notes": ["No lower state came from starting with parallel or opposed spins."]}, "run_times": {"relaxation_and_ground_state": ["The learned potential PET-MAD, first guess at the structure, which DFT may not use (10 atoms): 10 s on 4 vCPUs (AMD EPYC).", "r²SCAN single point, 7 runs (10 atoms): from 7 s (150 k-points, light settings) to 23 s (128 k-points, spin-polarised, light settings) on 4 vCPUs, summing to 1.9 min.", "r²SCAN single point, 2 runs (20 atoms, spin-polarised, light settings): 18 s (64 k-points) and 21 s (75 k-points) on 16 vCPUs.", "r²SCAN relaxation (10 atoms, 144 k-points, 5 steps): 13 s on 16 vCPUs (Intel Xeon).", "r²SCAN single point with band energies (10 atoms, 192 k-points, bands at 104 k-points): 18 s on 16 vCPUs (AMD EPYC).", "Together these used 27 vCPU-minutes."]}}